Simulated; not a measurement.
{"subject": "A step of wet etching: the Si–N bond of Si(NH₂)(OH)₂–N(SiH₃)₂, attacked in water by OH⁻ with N(CH₃)₄⁺, with 3 further water molecules", "context": "The cluster is a free molecule that stands for one site of silicon nitride, with no lattice to hold it. The etchant is met in concentrated TMAH. Clusters and etchants are crossed systematically, so this needn't be a workable etch, and one step's rate isn't a film's etch rate.", "cluster_smiles": "N[Si:1](O)(O)[N:2]([SiH3])[SiH3]", "etchant_smiles": "[OH-:3].C[N+](C)(C)C", "numbered_atoms": "1 is the centre, 2 leaves it, and 3 or an atom like it attacks. Protons on N, O, S and halogens are free to move, so the names are of the starting forms.", "total_charge": 0, "method": {"search": "A learned potential (OrbMol-v2), with a correction for the solvent that we fitted to DFT, searched at random for the complexes, intermediates and saddles, with protons passing directly or by way of the other molecules. It kept only paths on which the named etchant breaks the named bond, though a water may bind the centre too, and which leave the cluster's other bonds whole. So an attack by another of the molecules, on another bond or on a capping group may be faster. Most of that search ran on a quicker network that we taught to copy the potential, which then refined the lowest. All structures are closed shells, so no path by way of radicals, or of the solid's own electrons and holes, was searched.", "structures_and_vibrations": "B3LYP-D4 in PySCF, in a C-PCM continuum of water with SMD's radii (but at least 2 Å for metals), then converged the lowest candidates, followed each saddle downhill to both its ends by relaxations in short steps, and gave the vibrations, by differences of its forces. Its basis is def2-SVP on H to F, and def2-TZVP on heavier atoms without the main groups' f functions, with diffuse functions on N, chalcogens and halogens. Every structure, vibration and energy here is from DFT or beyond. ", "energies": "Final energies are single points by PySCF, in the def2-TZVPD basis with density fitting, in SMD's continuum of water at 25 °C, with SMD18's radii for Br and I and at least 2 Å for each metal. Elements past Kr have def2's scalar-relativistic core potentials, and there is no other relativity, no spin–orbit coupling and no counterpoise correction. The second continuum is C-PCM, with 1.2 times the van der Waals radii (1.32 Å for H, and at least 2.4 Å for metals) and no surface tensions. The values in a vacuum are on the same structures. There most ions with two or more negative charges don't bind their last electrons, which only the basis holds in. CCSD(T) is a composite estimate of its basis limit in a vacuum, with ωB97M-V's solvation energy added: Hartree–Fock in quadruple zeta, MP2's correlation extrapolated from triple and quadruple zeta (both by PySCF), and Psi4's DLPNO-CCSD(T) less its local MP2 in triple zeta, with its normal cut-offs, but for a tight one on pairs and looser ones on triples. The bases are jun-cc-pV(n+d)Z for H, B to F and Al to Cl, cc-pwCVnZ for the d block, and aug-cc-pwCVnZ less its highest diffuse shell for the heavier p block, with core potentials from Cu on. The d block's outer cores and the heavier p block's d shells are correlated, and other cores are frozen. On 14 small reactions of ours, the local approximation was 0.014 eV (0.6% of their mean size) from canonical CCSD(T) on average, and at most 0.04 eV (3%), and bound every complex a little too weakly.", "charges_and_bond_orders": "Charges, Wiberg's bond orders (both in intrinsic atomic orbitals) and frontier levels are ωB97M-V's in SMD. Atoms are numbered by their lines in that point's own structure, and angles are in degrees.", "free_energies": "A free energy adds to each method's energy the zero-point and thermal terms of a rigid rotor and harmonic oscillator, with Grimme's free-rotor entropy for soft modes, at 1 mol/L. Each state is the lowest arrangement that was found for it, with no symmetry number or entropy of conformers, so values are for one bond. Changes of conformer and of hydrogen bonds, the moves of protons away from an intermediate's centre or within the reactants' and products' complexes, and a metal's uptake of water are all taken to be fast.", "barriers_and_rates": "The barrier is the largest rise in free energy along the path, from the separate reactants, their complex, or any intermediate that is reached before that rise's top. B3LYP-D4, with estimated thermal terms, judges which minima off the path are so reached. But where such a minimum seemed deep enough to raise the barrier, and its way in lay within about 30 kJ/mol of that top, ωB97M-V at 25 °C settles it for all methods. Every method's barrier is along the path that is lowest by ωB97M-V, which needn't be its own lowest. Rates are Eyring's, with no tunnelling or recrossing. The continuum is that of pure water at 25 °C at every temperature, which is a rough stand-in for a hot or concentrated bath, and its own entropy is counted in the energy. Bringing molecules together costs a gas's entropy here, so a barrier from the separate reactants probably grows too fast with temperature, by roughly 15 kJ/mol in 100 K, and these rates give no reliable activation energy."}, "known_errors": "These calculations missed their check against measurements, in every method. On 31 measured rates of molecules in water, ωB97M-V's barriers are 13 kJ/mol (17%) off on average, which is over a hundredfold in rate. It orders 49 of 53 clearly different pairs of molecules' rates rightly, but its differences are about as far off as the measured ones are large. Against 19 etch rates of Si, Ge and their compounds, each taken as one site's barrier, it's 27 kJ/mol (30%) off, and orders only 16 of 21 clear pairs rightly, so it doesn't predict selectivities. Its 22 activation energies are 30 kJ/mol (51%) too low on average. No molecule tested an oxidation, fluoride's attack on Si, or any bond of Si or Ge but Si–O, and nothing tested HfO₂, ZrO₂, a low-k film or any III–V compound but AlN. For Si–N bonds, ωB97M-V's barriers are 38 kJ/mol (40%) too low on average against six etch rates of silicon nitride, and they wrongly make it faster than silica in dilute HF. Water's own path also runs in such a bath, so a barrier above water's doesn't mean that this etchant slows the step. In our own tests, three new searches in place of the one, with an earlier and less thorough way of following them up, moved 102 barriers by 4 kJ/mol (6%) on average, 13 of them by over 10, and by at most 26. Converging and vibrating the structures again in a triple-zeta basis on every atom moved 21 smaller cases' barriers by 1.2 kJ/mol (1.4%) on average, and by at most 4. The forces leave out the grid's response. Adding it, on a finer grid, moved 34 structures' free energies by 0.3 kJ/mol on average (0.4% of a typical barrier), and by at most 3.", "separate_reactants": {"about": "The zero of every level is the cluster alone at 1 mol/L, and the etchant together with its waters at 1 mol/L, each in the continuum. That leaves out the coming together of C₄H₁₂N⁺ and OH⁻ from a dilute bath, whose free energy is +6 kJ/mol by ωB97M-V at 1 mol/L, from three waters round each.", "cluster": {"centre": "Si2", "centre's_charge": 1.84, "centre's_neighbours": [{"atoms": "Si2–N5", "group": "N(Si)(Si), which leaves", "length_ang": 1.724, "bond_order": 0.73, "charge": -1.34, "hydrogen_bonds_accepted": 0}, {"atoms": "Si2–N1", "group": "NH₂", "length_ang": 1.697, "bond_order": 0.83, "charge": -1.05, "hydrogen_bonds_accepted": 0, "angle_from_the_leaving_atom": 110}, {"atoms": "Si2–O3", "group": "OH", "length_ang": 1.65, "bond_order": 0.74, "charge": -0.91, "hydrogen_bonds_accepted": 0, "angle_from_the_leaving_atom": 115}, {"atoms": "Si2–O4", "group": "OH", "length_ang": 1.653, "bond_order": 0.73, "charge": -0.9, "hydrogen_bonds_accepted": 0, "angle_from_the_leaving_atom": 102}], "highest_filled_eV": -9.826, "lowest_empty_eV": 0.737}, "etchant_with_its_waters": {"molecules": "C₄H₁₂N⁺ + OH⁻ + 3 H₂O", "highest_filled_eV": -9.823}}, "mechanism": "associative: the centre takes a new group, and the bond breaks afterwards", "lowest_path_found": [{"point": "the reactants' complex", "molecules": "Si₃H₉N₂O₂⁻ + C₄H₁₂N⁺ + 4 H₂O", "free_energy_at_25_C_kJ_per_mol": {"ωB97M-V": -15.5, "PBE0-D3(BJ)": -20.7, "r²SCAN-D4": -19.9, "LC-ωPBE-D3(BJ)": -13.5, "ωB97M-V in C-PCM": -20.6}, "energy_without_thermal_terms_by_ωB97M-V_kJ_per_mol": -91.7, "centre": "Si2", "centre's_charge": 1.78, "centre's_neighbours": [{"atoms": "Si2–N5", "group": "N(Si)(Si), which leaves", "length_ang": 1.756, "bond_order": 0.67, "charge": -1.34, "hydrogen_bonds_accepted": 0}, {"atoms": "Si2–N1", "group": "NH₂", "length_ang": 1.753, "bond_order": 0.71, "charge": -1.01, "hydrogen_bonds_accepted": 1, "angle_from_the_leaving_atom": 112}, {"atoms": "Si2–O3", "group": "OH", "length_ang": 1.657, "bond_order": 0.72, "charge": -0.93, "hydrogen_bonds_accepted": 0, "angle_from_the_leaving_atom": 103}, {"atoms": "Si2–O4", "group": "O", "length_ang": 1.588, "bond_order": 0.96, "charge": -1.06, "hydrogen_bonds_accepted": 2, "angle_from_the_leaving_atom": 111}]}, {"point": "saddle 1", "what": "Between the two ends of its descents, Si2–O8 forms.", "unstable_mode_per_cm": "170i", "that_mode_mostly_changes": ["Si2–O8"], "free_energy_at_25_C_kJ_per_mol": {"ωB97M-V": 41.6, "PBE0-D3(BJ)": 44.8, "r²SCAN-D4": 41.4, "LC-ωPBE-D3(BJ)": 46.9, "ωB97M-V in C-PCM": 32.9}, "energy_without_thermal_terms_by_ωB97M-V_kJ_per_mol": -36.2, "centre": "Si2", "centre's_charge": 1.78, "centre's_neighbours": [{"atoms": "Si2–N5", "group": "N(Si)(Si), which leaves", "length_ang": 1.774, "bond_order": 0.65, "charge": -1.33, "hydrogen_bonds_accepted": 0}, {"atoms": "Si2–N1", "group": "NH₂", "length_ang": 1.734, "bond_order": 0.77, "charge": -1.01, "hydrogen_bonds_accepted": 1, "angle_from_the_leaving_atom": 102}, {"atoms": "Si2–O3", "group": "OH", "length_ang": 1.653, "bond_order": 0.73, "charge": -0.9, "hydrogen_bonds_accepted": 0, "angle_from_the_leaving_atom": 98}, {"atoms": "Si2–O4", "group": "OH", "length_ang": 1.662, "bond_order": 0.72, "charge": -0.89, "hydrogen_bonds_accepted": 0, "angle_from_the_leaving_atom": 98}, {"atoms": "Si2–O8", "group": "OH", "length_ang": 2.404, "bond_order": 0.2, "charge": -0.9, "hydrogen_bonds_accepted": 2, "angle_from_the_leaving_atom": 176}]}, {"point": "intermediate 1", "what": "an adduct", "molecules": "Si₃H₁₁N₂O₃⁻ + C₄H₁₂N⁺ + 3 H₂O", "free_energy_at_25_C_kJ_per_mol": {"ωB97M-V": 12.7, "PBE0-D3(BJ)": 17.4, "r²SCAN-D4": 13.8, "LC-ωPBE-D3(BJ)": 16.7, "ωB97M-V in C-PCM": 8.4}, "energy_without_thermal_terms_by_ωB97M-V_kJ_per_mol": -81.5, "centre": "Si2", "centre's_charge": 1.76, "centre's_neighbours": [{"atoms": "Si2–N5", "group": "N(Si)(Si), which leaves", "length_ang": 1.782, "bond_order": 0.66, "charge": -1.32, "hydrogen_bonds_accepted": 0}, {"atoms": "Si2–N1", "group": "NH₂", "length_ang": 1.765, "bond_order": 0.72, "charge": -0.99, "hydrogen_bonds_accepted": 1, "angle_from_the_leaving_atom": 120}, {"atoms": "Si2–O3", "group": "OH", "length_ang": 1.791, "bond_order": 0.52, "charge": -0.89, "hydrogen_bonds_accepted": 1, "angle_from_the_leaving_atom": 92}, {"atoms": "Si2–O4", "group": "OH", "length_ang": 1.697, "bond_order": 0.68, "charge": -0.91, "hydrogen_bonds_accepted": 0, "angle_from_the_leaving_atom": 117}, {"atoms": "Si2–O8", "group": "OH", "length_ang": 1.806, "bond_order": 0.51, "charge": -0.9, "hydrogen_bonds_accepted": 1, "angle_from_the_leaving_atom": 92}]}, {"point": "saddle 2", "what": "Between the two ends of its descents, H18 moves from O14 to N1.", "unstable_mode_per_cm": "1008i", "that_mode_mostly_changes": ["N1–H18", "O14–H18"], "free_energy_at_25_C_kJ_per_mol": {"ωB97M-V": 36.8, "PBE0-D3(BJ)": 32.2, "r²SCAN-D4": 28.2, "LC-ωPBE-D3(BJ)": 35.8, "ωB97M-V in C-PCM": 33.0}, "energy_without_thermal_terms_by_ωB97M-V_kJ_per_mol": -47.1, "centre": "Si2", "centre's_charge": 1.79, "centre's_neighbours": [{"atoms": "Si2–N5", "group": "N(Si)(Si), which leaves", "length_ang": 1.783, "bond_order": 0.65, "charge": -1.33, "hydrogen_bonds_accepted": 0}, {"atoms": "Si2–N1", "group": "NH₂", "length_ang": 1.885, "bond_order": 0.54, "charge": -0.88, "hydrogen_bonds_accepted": 1, "angle_from_the_leaving_atom": 95}, {"atoms": "Si2–O3", "group": "OH", "length_ang": 1.784, "bond_order": 0.56, "charge": -0.94, "hydrogen_bonds_accepted": 0, "angle_from_the_leaving_atom": 93}, {"atoms": "Si2–O4", "group": "OH", "length_ang": 1.701, "bond_order": 0.66, "charge": -0.88, "hydrogen_bonds_accepted": 1, "angle_from_the_leaving_atom": 116}, {"atoms": "Si2–O8", "group": "OH", "length_ang": 1.705, "bond_order": 0.67, "charge": -0.88, "hydrogen_bonds_accepted": 1, "angle_from_the_leaving_atom": 117}], "other_changing_bonds": [{"atoms": "N1–H18", "length_ang": 1.32, "bond_order": 0.42}, {"atoms": "O14–H18", "length_ang": 1.205, "bond_order": 0.45}]}, {"point": "intermediate 2", "what": "an adduct", "molecules": "Si₃H₁₂N₂O₃ + C₄H₁₂N⁺ + OH⁻ + 2 H₂O", "free_energy_at_25_C_kJ_per_mol": {"ωB97M-V": 2.8, "PBE0-D3(BJ)": 4.1, "r²SCAN-D4": -2.0, "LC-ωPBE-D3(BJ)": 5.5, "ωB97M-V in C-PCM": -5.5}, "energy_without_thermal_terms_by_ωB97M-V_kJ_per_mol": -80.2, "centre": "Si2", "centre's_charge": 1.79, "centre's_neighbours": [{"atoms": "Si2–N5", "group": "N(Si)(Si), which leaves", "length_ang": 1.834, "bond_order": 0.59, "charge": -1.32, "hydrogen_bonds_accepted": 0}, {"atoms": "Si2–N1", "group": "NH₃", "length_ang": 2.041, "bond_order": 0.4, "charge": -0.77, "hydrogen_bonds_accepted": 0, "angle_from_the_leaving_atom": 178}, {"atoms": "Si2–O3", "group": "OH", "length_ang": 1.649, "bond_order": 0.75, "charge": -0.94, "hydrogen_bonds_accepted": 0, "angle_from_the_leaving_atom": 93}, {"atoms": "Si2–O4", "group": "OH", "length_ang": 1.684, "bond_order": 0.68, "charge": -0.9, "hydrogen_bonds_accepted": 0, "angle_from_the_leaving_atom": 91}, {"atoms": "Si2–O8", "group": "OH", "length_ang": 1.692, "bond_order": 0.68, "charge": -0.92, "hydrogen_bonds_accepted": 0, "angle_from_the_leaving_atom": 96}]}, {"point": "saddle 3", "what": "Between the two ends of its descents, H19 moves from O3 to O15.", "unstable_mode_per_cm": "684i", "that_mode_mostly_changes": ["O15–H19", "O3–H19"], "free_energy_at_25_C_kJ_per_mol": {"ωB97M-V": 1.7, "PBE0-D3(BJ)": 0.5, "r²SCAN-D4": -7.1, "LC-ωPBE-D3(BJ)": 3.5, "ωB97M-V in C-PCM": 2.7}, "energy_without_thermal_terms_by_ωB97M-V_kJ_per_mol": -76.2, "note": "By ωB97M-V, with the thermal terms, it lies under a neighbouring minimum, and so is no barrier from that side.", "centre": "Si2", "centre's_charge": 1.78, "centre's_neighbours": [{"atoms": "Si2–N5", "group": "N(Si)(Si), which leaves", "length_ang": 1.851, "bond_order": 0.58, "charge": -1.32, "hydrogen_bonds_accepted": 0}, {"atoms": "Si2–N1", "group": "NH₃", "length_ang": 2.057, "bond_order": 0.37, "charge": -0.75, "hydrogen_bonds_accepted": 0, "angle_from_the_leaving_atom": 176}, {"atoms": "Si2–O3", "group": "OH", "length_ang": 1.623, "bond_order": 0.82, "charge": -1.0, "hydrogen_bonds_accepted": 0, "angle_from_the_leaving_atom": 94}, {"atoms": "Si2–O4", "group": "OH", "length_ang": 1.701, "bond_order": 0.65, "charge": -0.88, "hydrogen_bonds_accepted": 1, "angle_from_the_leaving_atom": 96}, {"atoms": "Si2–O8", "group": "OH", "length_ang": 1.694, "bond_order": 0.68, "charge": -0.92, "hydrogen_bonds_accepted": 0, "angle_from_the_leaving_atom": 95}], "other_changing_bonds": [{"atoms": "O3–H19", "length_ang": 1.164, "bond_order": 0.47}, {"atoms": "O15–H19", "length_ang": 1.261, "bond_order": 0.39}]}, {"point": "intermediate 3", "what": "an adduct", "molecules": "Si₃H₁₁N₂O₃⁻ + C₄H₁₂N⁺ + 3 H₂O", "free_energy_at_25_C_kJ_per_mol": {"ωB97M-V": -7.0, "PBE0-D3(BJ)": -6.0, "r²SCAN-D4": -10.1, "LC-ωPBE-D3(BJ)": -5.3, "ωB97M-V in C-PCM": -5.1}, "energy_without_thermal_terms_by_ωB97M-V_kJ_per_mol": -91.4, "centre": "Si2", "centre's_charge": 1.77, "centre's_neighbours": [{"atoms": "Si2–N5", "group": "N(Si)(Si), which leaves", "length_ang": 1.851, "bond_order": 0.57, "charge": -1.33, "hydrogen_bonds_accepted": 0}, {"atoms": "Si2–N1", "group": "NH₃", "length_ang": 2.077, "bond_order": 0.35, "charge": -0.76, "hydrogen_bonds_accepted": 0, "angle_from_the_leaving_atom": 176}, {"atoms": "Si2–O3", "group": "O", "length_ang": 1.614, "bond_order": 0.84, "charge": -1.05, "hydrogen_bonds_accepted": 2, "angle_from_the_leaving_atom": 95}, {"atoms": "Si2–O4", "group": "OH", "length_ang": 1.703, "bond_order": 0.65, "charge": -0.88, "hydrogen_bonds_accepted": 1, "angle_from_the_leaving_atom": 96}, {"atoms": "Si2–O8", "group": "OH", "length_ang": 1.698, "bond_order": 0.67, "charge": -0.92, "hydrogen_bonds_accepted": 0, "angle_from_the_leaving_atom": 96}]}, {"point": "saddle 4", "what": "Between the two ends of its descents, Si2–N5 breaks and H27 moves from O8 to N5.", "unstable_mode_per_cm": "135i", "that_mode_mostly_changes": ["Si2–N5", "N5–H27"], "free_energy_at_25_C_kJ_per_mol": {"ωB97M-V": 40.9, "PBE0-D3(BJ)": 40.6, "r²SCAN-D4": 33.0, "LC-ωPBE-D3(BJ)": 49.2, "ωB97M-V in C-PCM": 41.6}, "energy_without_thermal_terms_by_ωB97M-V_kJ_per_mol": -39.4, "centre": "Si2", "centre's_charge": 1.82, "centre's_neighbours": [{"atoms": "Si2–N5", "group": "N(Si)(Si), which leaves", "length_ang": 2.559, "bond_order": 0.18, "charge": -1.37, "hydrogen_bonds_accepted": 0}, {"atoms": "Si2–N1", "group": "NH₃", "length_ang": 1.891, "bond_order": 0.48, "charge": -0.78, "hydrogen_bonds_accepted": 0, "angle_from_the_leaving_atom": 166}, {"atoms": "Si2–O3", "group": "O", "length_ang": 1.578, "bond_order": 0.97, "charge": -1.06, "hydrogen_bonds_accepted": 2, "angle_from_the_leaving_atom": 91}, {"atoms": "Si2–O4", "group": "OH", "length_ang": 1.659, "bond_order": 0.72, "charge": -0.9, "hydrogen_bonds_accepted": 0, "angle_from_the_leaving_atom": 85}, {"atoms": "Si2–O8", "group": "OH", "length_ang": 1.66, "bond_order": 0.73, "charge": -0.93, "hydrogen_bonds_accepted": 0, "angle_from_the_leaving_atom": 76}], "other_changing_bonds": [{"atoms": "N5–H27", "length_ang": 1.997, "bond_order": 0.05}]}, {"point": "the products' complex", "molecules": "SiH₄NO₃⁻ + C₄H₁₂N⁺ + Si₂H₇N + 3 H₂O", "free_energy_at_25_C_kJ_per_mol": {"ωB97M-V": -31.9, "PBE0-D3(BJ)": -36.1, "r²SCAN-D4": -40.1, "LC-ωPBE-D3(BJ)": -27.4, "ωB97M-V in C-PCM": -30.9}, "energy_without_thermal_terms_by_ωB97M-V_kJ_per_mol": -105.7, "centre": "Si2", "centre's_charge": 1.83, "centre's_neighbours": [{"atoms": "Si2–N5", "group": "NH(Si)(Si), which leaves", "length_ang": 3.816, "bond_order": 0, "charge": -1.19, "hydrogen_bonds_accepted": 1}, {"atoms": "Si2–N1", "group": "NH₂", "length_ang": 1.751, "bond_order": 0.7, "charge": -1.02, "hydrogen_bonds_accepted": 1}, {"atoms": "Si2–O3", "group": "O", "length_ang": 1.579, "bond_order": 0.97, "charge": -1.09, "hydrogen_bonds_accepted": 2}, {"atoms": "Si2–O4", "group": "OH", "length_ang": 1.672, "bond_order": 0.69, "charge": -0.93, "hydrogen_bonds_accepted": 0}, {"atoms": "Si2–O8", "group": "OH", "length_ang": 1.661, "bond_order": 0.71, "charge": -0.95, "hydrogen_bonds_accepted": 0}], "imaginary_modes_counted_as_real_per_cm": ["51i"]}], "barrier": {"at_25_C_kJ_per_mol": {"ωB97M-V": 57.1, "PBE0-D3(BJ)": 65.5, "r²SCAN-D4": 61.4, "LC-ωPBE-D3(BJ)": 62.7, "ωB97M-V in C-PCM": 62.2}, "range_over_the_methods_kJ_per_mol": 8.4, "that_range_as_percent_of_ωB97M-V's_barrier": 15, "by_ωB97M-V_it_runs": "from the reactants' complex to saddle 1", "its_parts_by_ωB97M-V_kJ_per_mol": {"energy_in_a_vacuum": 43.6, "the_continuum": 11.8, "zero_point_energy": -3.2, "thermal_enthalpy": -2.7, "minus_T_times_entropy": 7.6}, "the_same_rise_by_the_structures'_B3LYP-D4_kJ_per_mol": 70.3}, "rates": [{"celsius": 25, "barrier_by_ωB97M-V_kJ_per_mol": 57.1, "log10_of_the_rate_per_second_with_1_mol_per_L_of_etchant_with_its_parts_together": {"ωB97M-V": 2.8, "PBE0-D3(BJ)": 1.3, "r²SCAN-D4": 2.0, "LC-ωPBE-D3(BJ)": 1.8, "ωB97M-V in C-PCM": 1.9}}, {"celsius": 80, "barrier_by_ωB97M-V_kJ_per_mol": 58.1, "log10_of_the_rate_per_second_with_1_mol_per_L_of_etchant_with_its_parts_together": {"ωB97M-V": 4.3, "PBE0-D3(BJ)": 3.0, "r²SCAN-D4": 3.6, "LC-ωPBE-D3(BJ)": 3.5, "ωB97M-V in C-PCM": 3.6}}], "net_reaction": {"about": "That bond's reaction with the neutral reagent, between separate molecules in the continuum with no explicit water, each at 1 mol/L but for water, which is pure. Against eight measured equilibria, ωB97M-V's net reactions are 28 kJ/mol (109%) too favourable for the four in which HF replaces a borate's OH, and 6 (47%) off on average for the rest.", "smiles": "N[Si](O)(O)N([SiH3])[SiH3] + O >> N[Si](O)(O)O + [SiH3]N[SiH3]", "free_energy_at_25_C_kJ_per_mol": {"ωB97M-V": -40.0, "PBE0-D3(BJ)": -37.6, "r²SCAN-D4": -43.7, "LC-ωPBE-D3(BJ)": -34.6, "CCSD(T)": -39.9, "ωB97M-V in C-PCM": -42.3}, "energy_without_thermal_terms_by_ωB97M-V_kJ_per_mol": -19.4}, "other_saddles_or_held_points": {"about": "These are the structures' own B3LYP-D4 energies, with no thermal terms, above the reactants' complex. None is on the paths above.", "list": [{"between": ["the products' complex", "intermediate 1"], "is_a_saddle": true, "energy_kJ_per_mol": 79.5, "changing_bonds_ang": ["Si–N 2.40", "N–H 2.04"]}, {"between": ["the reactants' complex", "a side reaction's product"], "is_a_saddle": true, "energy_kJ_per_mol": 82.0, "changing_bonds_ang": ["N–Si 1.97", "Si–O 2.15", "O–H 1.02", "O–H 1.06", "O–H 1.44"]}, {"between": ["intermediate 2", "an adduct"], "is_a_saddle": true, "energy_kJ_per_mol": 83.0, "changing_bonds_ang": ["Si–O 2.35", "O–H 1.48", "O–H 1.04"]}, {"between": ["the products' complex", "an adduct"], "is_a_saddle": true, "energy_kJ_per_mol": 88.4, "changing_bonds_ang": ["Si–N 2.55", "N–H 1.96"]}]}, "starts_in_the_search": 8819, "series": ["Si–N(SiH₃)₂, with NH₂ or OH on the centre, in which what changes is the number of OH groups on the centre", "Si(NH₂)(OH)₂–N(SiH₃)₂ with each etchant"], "structures_ang": {"the separate cluster": ["N -1.350 0.827 1.599", "Si -0.063 -0.157 1.097", "O -0.504 -1.651 1.643", "O 1.455 0.200 1.646", "N 0.132 -0.035 -0.611", "Si -1.292 -0.124 -1.620", "Si 1.706 0.233 -1.321", "H -1.839 0.652 2.474", "H -1.383 1.812 1.344", "H 0.151 -2.362 1.593", "H 1.636 0.141 2.595", "H -2.321 -0.958 -0.956", "H -0.936 -0.737 -2.922", "H -1.872 1.218 -1.885", "H 1.525 0.271 -2.794", "H 2.655 -0.857 -0.986", "H 2.299 1.524 -0.896"], "the reactants' complex": ["N -0.583 1.987 -2.701", "Si -0.107 1.152 -1.235", "O 0.527 -0.291 -1.747", "O -1.345 1.067 -0.244", "N 1.256 1.932 -0.452", "Si 0.930 2.842 0.990", "Si 2.844 1.795 -1.133", "O -2.793 -1.114 -0.315", "C 1.032 -2.845 3.195", "N 0.720 -1.910 2.067", "C -0.417 -1.014 2.458", "C 1.927 -1.075 1.760", "C 0.338 -2.700 0.852", "O -1.558 -1.849 -2.687", "O -3.089 3.027 -0.081", "O -2.353 0.386 -4.126", "H -1.899 -1.148 -3.291", "H 0.172 2.168 -3.366", "H -0.128 -0.913 -2.148", "H -2.230 -0.276 -0.245", "H 2.169 3.569 1.370", "H -0.148 3.841 0.777", "H 0.540 1.994 2.143", "H 3.561 0.572 -0.683", "H 3.670 2.965 -0.743", "H 2.757 1.745 -2.615", "H -2.517 -1.668 0.430", "H 1.867 -3.489 2.893", "H 1.305 -2.251 4.075", "H 0.140 -3.448 3.403", "H -1.291 -1.640 2.676", "H -0.629 -0.337 1.623", "H -0.121 -0.446 3.347", "H 2.745 -1.742 1.462", "H 1.678 -0.388 0.945", "H 2.199 -0.513 2.661", "H -0.557 -3.288 1.087", "H 0.135 -2.001 0.034", "H 1.173 -3.361 0.591", "H -2.064 -1.708 -1.850", "H -2.578 3.794 0.215", "H -1.071 2.871 -2.544", "H -2.409 2.287 -0.148", "H -2.085 0.424 -5.056", "H -1.715 0.995 -3.643"], "saddle 1": ["N 1.266 -2.176 -2.379", "Si 0.483 -1.144 -1.227", "O 1.490 -0.401 -0.147", "O -0.898 -0.335 -1.675", "N -0.259 -2.320 -0.125", "Si -1.889 -2.829 -0.407", "Si 0.700 -2.942 1.175", "O 1.363 0.571 -2.664", "C -2.163 2.550 2.974", "N -1.540 1.710 1.900", "C -0.122 2.147 1.683", "C -1.559 0.270 2.315", "C -2.313 1.871 0.626", "O 4.066 -2.131 -1.748", "O 3.653 0.678 -1.594", "O 0.484 2.942 -1.938", "H 4.152 -1.161 -1.658", "H 0.909 -3.130 -2.419", "H 2.278 0.056 -0.505", "H -0.667 0.357 -2.316", "H -2.155 -4.072 0.363", "H -2.903 -1.829 0.018", "H -2.125 -3.121 -1.845", "H 0.068 -4.186 1.689", "H 0.817 -2.011 2.328", "H 2.075 -3.279 0.728", "H 2.784 0.715 -2.152", "H -1.587 2.416 3.898", "H -2.136 3.598 2.655", "H -3.198 2.220 3.118", "H -0.127 3.197 1.368", "H 0.323 1.513 0.908", "H 0.424 2.034 2.627", "H -2.601 -0.032 2.477", "H -1.110 -0.329 1.516", "H -0.982 0.166 3.241", "H -1.843 1.248 -0.144", "H -3.345 1.547 0.803", "H -2.288 2.928 0.336", "H 3.099 -2.244 -1.932", "H 1.333 0.384 -3.613", "H 1.420 -1.824 -3.320", "H 3.951 1.592 -1.478", "H -0.138 2.752 -1.221", "H 0.812 2.035 -2.239"], "intermediate 1": ["N -2.419 2.240 0.710", "Si -0.927 1.375 0.335", "O -1.931 0.141 -0.489", "O -0.312 0.155 1.342", "N -0.023 1.741 -1.156", "Si 1.600 2.327 -1.047", "Si -0.829 1.560 -2.675", "O 0.041 2.556 1.300", "C 0.611 -3.123 -0.218", "N 1.872 -2.494 -0.732", "C 2.560 -1.766 0.384", "C 1.536 -1.525 -1.825", "C 2.779 -3.558 -1.270", "O -3.234 1.219 3.137", "O -0.720 2.397 3.950", "O -3.743 -0.958 1.276", "H -3.210 2.073 0.090", "H -2.983 1.637 2.253", "H -1.418 -0.644 -0.725", "H 0.339 0.484 1.976", "H 1.721 3.775 -0.723", "H 2.415 1.563 -0.071", "H 2.247 2.144 -2.377", "H -0.872 0.168 -3.198", "H -2.216 2.088 -2.648", "H -0.086 2.359 -3.690", "H -0.091 3.480 1.045", "H 0.126 -3.652 -1.046", "H -0.041 -2.330 0.165", "H 0.874 -3.823 0.584", "H 1.880 -0.995 0.763", "H 2.803 -2.488 1.172", "H 3.474 -1.307 -0.012", "H 2.466 -1.081 -2.196", "H 1.024 -2.068 -2.627", "H 0.884 -0.748 -1.413", "H 3.012 -4.260 -0.460", "H 3.695 -3.081 -1.637", "H 2.262 -4.075 -2.087", "H -4.023 1.697 3.432", "H -1.601 1.981 3.850", "H -2.344 3.238 0.895", "H -0.408 2.491 3.016", "H -3.107 -0.577 0.619", "H -3.685 -0.336 2.028"], "saddle 2": ["N 0.265 1.685 -0.919", "Si 0.655 1.766 0.923", "O 0.783 1.931 2.695", "O -0.859 1.036 1.186", "N 2.060 0.672 0.841", "Si 3.161 0.640 -0.491", "Si 2.366 -0.341 2.218", "O 0.959 3.427 0.683", "C -1.134 -4.190 -0.745", "N -0.918 -2.746 -0.407", "C 0.544 -2.426 -0.493", "C -1.405 -2.477 0.985", "C -1.675 -1.887 -1.375", "O -1.810 2.826 -1.795", "O -0.524 5.093 -1.005", "O -3.290 1.281 -0.138", "H 0.179 0.719 -1.243", "H -0.831 2.273 -1.361", "H 1.593 2.357 3.008", "H -1.031 0.900 2.129", "H 2.743 -0.272 -1.591", "H 3.319 1.994 -1.081", "H 4.496 0.185 -0.024", "H 3.092 0.323 3.333", "H 1.128 -0.956 2.752", "H 3.238 -1.460 1.761", "H 1.147 3.909 1.500", "H -0.574 -4.802 -0.028", "H -0.772 -4.367 -1.765", "H -2.207 -4.406 -0.677", "H 0.684 -1.372 -0.232", "H 1.083 -3.067 0.213", "H 0.883 -2.613 -1.518", "H -1.234 -1.419 1.211", "H -2.474 -2.714 1.030", "H -0.841 -3.112 1.679", "H -1.513 -0.837 -1.110", "H -2.740 -2.137 -1.302", "H -1.302 -2.091 -2.386", "H -1.823 2.641 -2.746", "H -1.078 4.367 -1.390", "H 0.991 2.113 -1.496", "H 0.059 4.591 -0.392", "H -2.492 1.100 0.405", "H -2.903 1.864 -0.842"], "intermediate 2": ["N 2.122 0.703 1.987", "Si 0.087 0.599 1.867", "O 0.142 1.502 0.489", "O 0.238 -1.079 1.847", "N -1.744 0.480 1.828", "Si -2.607 1.688 0.957", "Si -2.522 -0.838 2.614", "O 0.170 1.372 3.370", "C 0.521 -2.404 -1.380", "N -0.517 -1.660 -2.164", "C -0.004 -0.290 -2.492", "C -1.769 -1.540 -1.348", "C -0.815 -2.402 -3.431", "O 2.281 2.442 -0.612", "O 2.937 3.666 1.580", "O 3.359 0.089 -0.781", "H 2.597 0.306 1.164", "H 2.489 0.226 2.815", "H 2.176 4.197 1.854", "H 1.112 -1.466 1.981", "H -4.053 1.586 1.311", "H -2.550 1.564 -0.524", "H -2.183 3.070 1.306", "H -1.897 -1.151 3.926", "H -2.546 -2.104 1.829", "H -3.948 -0.499 2.881", "H -0.712 1.551 3.726", "H 0.713 -1.854 -0.452", "H 1.432 -2.472 -1.986", "H 0.135 -3.406 -1.155", "H -0.768 0.236 -3.077", "H 0.189 0.242 -1.554", "H 0.919 -0.395 -3.075", "H -1.539 -0.987 -0.431", "H -2.124 -2.549 -1.106", "H -2.518 -1.002 -1.939", "H 0.110 -2.480 -4.015", "H -1.574 -1.845 -3.991", "H -1.187 -3.400 -3.170", "H 2.679 3.277 0.677", "H 2.086 2.943 -1.416", "H 2.428 1.683 2.051", "H 0.992 1.874 0.069", "H 2.944 1.017 -0.807", "H 2.718 -0.486 -1.223"], "saddle 3": ["N 2.545 2.238 -0.194", "Si 0.665 2.090 0.627", "O 0.024 2.031 -0.863", "O 1.336 0.713 1.366", "N -0.969 1.976 1.490", "Si -1.101 1.740 3.186", "Si -2.341 2.155 0.459", "O 1.104 3.572 1.318", "C -0.721 -3.811 -0.487", "N -1.129 -2.375 -0.355", "C -2.519 -2.200 -0.887", "C -0.181 -1.511 -1.133", "C -1.095 -1.977 1.089", "O 3.198 -1.075 0.297", "O 1.159 1.346 -2.893", "O 2.960 -0.467 -2.408", "H 2.615 3.073 -0.780", "H 2.782 1.438 -0.786", "H 0.576 1.707 -1.835", "H 0.688 0.150 1.813", "H -2.506 1.856 3.651", "H -0.284 2.721 3.955", "H -0.611 0.391 3.602", "H -2.582 1.042 -0.494", "H -2.375 3.433 -0.302", "H -3.555 2.183 1.332", "H 0.381 3.967 1.825", "H 0.296 -3.922 -0.092", "H -0.751 -4.084 -1.549", "H -1.424 -4.427 0.086", "H -2.798 -1.145 -0.783", "H -2.526 -2.495 -1.943", "H -3.197 -2.836 -0.307", "H -0.232 -1.804 -2.188", "H 0.830 -1.665 -0.742", "H -0.476 -0.464 -1.009", "H -1.803 -2.606 1.642", "H -1.377 -0.921 1.166", "H -0.076 -2.124 1.467", "H 3.132 -0.874 -0.665", "H 2.557 -0.455 0.710", "H 3.276 2.311 0.517", "H 0.476 1.002 -3.485", "H 2.251 0.232 -2.626", "H 3.780 -0.128 -2.795"], "intermediate 3": ["N 3.265 1.002 1.678", "Si 1.248 1.312 1.292", "O 1.629 1.754 -0.213", "O 1.152 -0.333 1.722", "N -0.572 1.570 1.068", "Si -0.899 2.458 -0.377", "Si -1.780 1.252 2.244", "O 1.409 2.386 2.597", "C -0.538 -1.398 -1.334", "N -1.818 -2.126 -1.056", "C -1.778 -2.695 0.330", "C -1.986 -3.238 -2.047", "C -2.970 -1.175 -1.171", "O 2.558 0.011 -1.878", "O 2.756 -1.967 0.079", "O 2.942 3.944 -0.684", "H 3.784 1.873 1.545", "H 3.664 0.316 1.033", "H 2.187 -1.499 0.728", "H 0.260 -0.699 1.648", "H -2.366 2.777 -0.339", "H -0.720 1.736 -1.660", "H -0.244 3.790 -0.474", "H -1.862 2.287 3.320", "H -1.502 -0.037 2.938", "H -3.135 1.151 1.642", "H 0.613 2.917 2.741", "H 0.293 -2.103 -1.230", "H -0.439 -0.583 -0.610", "H -0.578 -0.998 -2.353", "H -2.714 -3.235 0.514", "H -0.921 -3.375 0.403", "H -1.670 -1.869 1.042", "H -1.134 -3.921 -1.950", "H -2.015 -2.804 -3.054", "H -2.924 -3.761 -1.828", "H -2.838 -0.376 -0.434", "H -3.898 -1.725 -0.973", "H -2.979 -0.760 -2.186", "H 2.202 0.714 -1.226", "H 3.402 0.362 -2.196", "H 3.464 0.674 2.626", "H 2.763 -1.344 -0.684", "H 2.419 3.098 -0.482", "H 2.270 4.637 -0.750"], "saddle 4": ["N 1.883 -2.685 -1.401", "Si 0.225 -1.992 -0.813", "O 0.120 -0.641 -1.621", "O 0.726 -1.966 0.768", "N -2.115 -1.661 0.169", "Si -3.056 -0.639 -0.776", "Si -2.471 -2.354 1.655", "O -0.620 -3.334 -1.304", "C 1.498 1.415 1.314", "N 0.228 2.200 1.454", "C -0.153 2.774 0.123", "C 0.435 3.312 2.437", "C -0.866 1.298 1.941", "O 2.117 0.935 -2.159", "O 3.873 -0.637 -0.823", "O -0.844 -0.591 -4.073", "H 2.119 -3.585 -0.970", "H 2.664 -2.031 -1.189", "H 4.694 -0.711 -1.331", "H 0.107 -1.564 1.395", "H -4.486 -0.555 -0.321", "H -3.135 -1.068 -2.210", "H -2.601 0.785 -0.836", "H -1.522 -1.920 2.739", "H -2.358 -3.849 1.664", "H -3.838 -2.051 2.191", "H -1.534 -3.189 -0.976", "H 2.285 2.086 0.952", "H 1.327 0.605 0.598", "H 1.763 1.006 2.296", "H -1.081 3.345 0.242", "H 0.658 3.428 -0.219", "H -0.301 1.948 -0.581", "H 0.708 2.874 3.404", "H -0.500 3.878 2.524", "H 1.240 3.958 2.068", "H -1.024 0.502 1.205", "H -1.780 1.892 2.057", "H -0.562 0.873 2.905", "H 3.320 0.024 -1.316", "H 1.939 1.780 -1.723", "H 1.888 -2.834 -2.415", "H 1.324 0.345 -1.931", "H -0.499 -0.629 -3.130", "H -1.791 -0.776 -3.984"], "the products' complex": ["N 0.800 2.404 1.238", "Si -0.874 2.230 0.755", "O -1.167 0.763 0.247", "O -1.911 2.601 2.012", "N -1.034 0.193 -2.468", "Si -2.610 0.418 -3.147", "Si 0.174 -0.939 -2.969", "O -1.127 3.449 -0.344", "C 1.825 -1.043 0.767", "N 1.079 -1.931 1.718", "C 2.037 -2.877 2.374", "C 0.406 -1.091 2.764", "C 0.044 -2.709 0.963", "O -3.262 -0.705 0.690", "O 2.414 2.110 -1.003", "O 0.297 2.810 -2.649", "H 1.065 3.329 1.581", "H 1.133 1.715 1.914", "H -0.647 3.333 -1.198", "H -1.808 3.473 2.419", "H -3.151 1.724 -2.694", "H -2.504 0.410 -4.628", "H -3.589 -0.634 -2.758", "H -0.012 -2.300 -2.398", "H 1.516 -0.461 -2.548", "H 0.131 -1.051 -4.448", "H -1.029 0.398 -1.434", "H 2.587 -0.491 1.331", "H 1.111 -0.348 0.315", "H 2.295 -1.671 0.002", "H 1.476 -3.522 3.060", "H 2.522 -3.478 1.595", "H 2.783 -2.291 2.924", "H -0.295 -0.416 2.260", "H 1.175 -0.519 3.297", "H -0.124 -1.757 3.454", "H -0.639 -2.002 0.480", "H -0.500 -3.343 1.673", "H 0.551 -3.323 0.210", "H -4.023 -0.223 0.337", "H -2.469 -0.098 0.526", "H 1.852 2.171 -0.173", "H 2.527 1.159 -1.159", "H 1.126 2.595 -2.157", "H -0.153 1.939 -2.733"]}, "run_times": ["search by a learned potential (OrbMol-v2) plus a model of solvation (45 atoms): 1,503 s on 32 vCPUs (AMD EPYC).", "convergence of saddles, with the descents to their ends, by B3LYP-D4 in C-PCM water, in PySCF, 9 runs (45 atoms): 2,056 to 4,788 s each on 16 vCPUs (AMD EPYC, Intel Xeon).", "relaxation of the lowest candidates by B3LYP-D4 in C-PCM water, in PySCF, 5 runs (45 atoms): 1,471 to 2,174 s each on 16 vCPUs (AMD EPYC, Intel Xeon).", "vibrations by B3LYP-D4 in C-PCM water, in PySCF, 18 runs (45 atoms): 1,034 to 3,168 s each on 32 vCPUs (AMD EPYC, Intel Xeon).", "def2-TZVPD single points in PySCF, in four functionals in SMD water, and in ωB97M-V also in C-PCM and a vacuum, 14 runs (45 atoms): 939 to 1,681 s each on 16 vCPUs (AMD EPYC, Intel Xeon).", "search by a learned potential (OrbMol-v2) plus a model of solvation, 3 runs (17 to 28 atoms): 276 to 2,044 s each on 16 vCPUs (AMD EPYC, Intel Xeon).", "relaxation of the lowest candidates by B3LYP-D4 in C-PCM water, in PySCF, 2 runs (17 to 28 atoms): 175 to 419 s each on 8 vCPUs (AMD EPYC).", "vibrations by B3LYP-D4 in C-PCM water, in PySCF, 2 runs (17 to 28 atoms): 204 to 659 s each on 16 vCPUs (AMD EPYC).", "search by a learned potential (OrbMol-v2) plus a model of solvation, 3 runs (3 to 10 atoms): 10 to 237 s each on 4 vCPUs (AMD EPYC).", "relaxation of the lowest candidates by B3LYP-D4 in C-PCM water, in PySCF, 3 runs (3 to 10 atoms): 17 to 100 s each on 4 vCPUs (AMD EPYC).", "vibrations by B3LYP-D4 in C-PCM water, in PySCF, 3 runs (3 to 10 atoms): 7 to 106 s each on 4 vCPUs (AMD EPYC).", "def2-TZVPD single points in PySCF, in four functionals in SMD water, and in ωB97M-V also in C-PCM and a vacuum, 5 runs (3 to 28 atoms): 18 to 758 s each on 4 vCPUs (AMD EPYC)."]}